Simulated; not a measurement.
{"formula": "C18H12O6Si", "space_group": "P-1", "property": "spin–orbit splittings at the band edges", "method": {"name": "r²SCAN with spin–orbit coupling", "program": "dft", "known_error": "In our tests on 11 semiconductors with no atom heavier than tellurium, r²SCAN's split-off energies were typically 5% under the measured ones (in Carrier and Wei, arXiv:cond-mat/0403409), while its gaps are usually too narrow, and its spin splittings have had only one test against measurement (Sakano et al., arXiv:1205.3005)."}, "notes": ["The bands, and so the gap, were made self-consistent with spin–orbit coupling, with no atom moved.", "The crystal has an inversion, which with time reversal keeps every level twofold, so no band's spins are split.", "The remaining notes are on the crystal's structure and ground state.", "In a crystal of molecules, the gap in r²SCAN+rVV10 was typically 35 to 45% narrower than by G₀W₀ in our tests."], "caution": "The crystal's structure or ground state is in some doubt; see the notes after the results.", "values": {"r²SCAN_gap_without_the_coupling_eV": 3.23, "r²SCAN_gap_with_the_coupling_eV": 3.23, "valence_top_at": "Γ", "conduction_bottom_at": "Γ", "valence_spin_splitting_meV": 0, "valence_spin_splitting_coefficient_α_eV_Å": 0, "conduction_spin_splitting_meV": 0, "conduction_spin_splitting_coefficient_α_eV_Å": 0}, "structure": {"cell": {"a": 8.806, "b": 9.379, "c": 10.063, "alpha": 93.72, "beta": 108.62, "gamma": 104.02}, "sites": [["H", "2i", 0.0044, 0.127, 0.3071], ["H", "2i", 0.0407, 0.8967, 0.9418], ["H", "2i", 0.0265, 0.1811, 0.9242], ["H", "2i", 0.0641, 0.7195, 0.9814], ["H", "2i", 0.2472, 0.5631, 0.1205], ["H", "2i", 0.3282, 0.4722, 0.0122], ["H", "2i", 0.2697, 0.0401, 0.3109], ["H", "2i", 0.3215, 0.6157, 0.6212], ["H", "2i", 0.2884, 0.8412, 0.9103], ["H", "2i", 0.376, 0.5514, 0.404], ["H", "2i", 0.449, 0.5373, 0.194], ["H", "2i", 0.5132, 0.3101, 0.0652], ["Si", "2i", 0.2251, 0.3041, 0.1625], ["C", "2i", 0.0169, 0.207, 0.0279], ["C", "2i", 0.0481, 0.2706, 0.498], ["C", "2i", 0.0677, 0.8124, 0.4385], ["C", "2i", 0.0756, 0.2329, 0.3743], ["C", "2i", 0.0676, 0.4121, 0.7022], ["C", "2i", 0.1337, 0.4062, 0.5856], ["C", "2i", 0.1953, 0.3359, 0.3384], ["C", "2i", 0.2545, 0.5089, 0.5545], ["C", "2i", 0.284, 0.4706, 0.4307], ["C", "2i", 0.3227, 0.4864, 0.1189], ["C", "2i", 0.3092, 0.0963, 0.7583], ["C", "2i", 0.3741, 0.1853, 0.1819], ["C", "2i", 0.3622, 0.0667, 0.2597], ["C", "2i", 0.3852, 0.8672, 0.8638], ["C", "2i", 0.4022, 0.9848, 0.7886], ["C", "2i", 0.4754, -0.0157, 0.2731], ["C", "2i", 0.5012, 0.2165, 0.1228], ["C", "2i", 0.5021, 0.1404, 0.6489], ["O", "2i", 0.0555, 0.7212, 0.3185], ["O", "2i", 0.1016, 0.507, 0.8009], ["O", "2i", 0.1603, 0.9358, 0.4739], ["O", "2i", 0.1963, 0.1155, 0.7929], ["O", "2i", 0.377, 0.1905, 0.6788], ["O", "2i", 0.4333, 0.8026, 0.4295]], "relaxed_in": "r²SCAN+rVV10", "starting_structure": "a measured one from the Crystallography Open Database"}, "ground_state": {"method": "r²SCAN+rVV10", "program": "dft", "energy_above_hull_meV_per_atom": 324, "magnetic_order": "none"}, "notes_on_the_results": {"notes": ["Without the coupling, neither edge is a threefold level that lies clear of the other bands, so no split-off energy is given.", "The remaining notes are on the crystal's structure and ground state.", "The crystal's relaxation moved far from the starting structure.", "Its volume ends 8% smaller than in the measured structure from which it began. The calculation leaves out thermal and zero-point expansion."]}, "run_times": {"this_property": ["r²SCAN single point, 2 runs (74 atoms): 9 s (12 k-points) and 29 s (60 k-points) on 16 vCPUs (Intel Xeon).", "r²SCAN single point with band energies, 2 runs (74 atoms, 12 k-points): 24 s (bands at 30 k-points) and 55 s (bands at 68 k-points) on 16 vCPUs (Intel Xeon).", "r²SCAN+SOC single point with band energies (74 atoms, 12 k-points, with a search for the band edges over many further k-points): 48 s on 16 vCPUs (Intel Xeon).", "Together these used 44 vCPU-minutes."]}}